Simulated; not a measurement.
{"formula": "AuZnBi", "space_group": "R-3m", "property": "one free layer's structure and bands, and the energy to peel it off the crystal", "method": {"name": "r²SCAN+rVV10", "program": "dft", "known_error": "In our tests its exfoliation energies lay within the wide scatter of measurements for three crystals and 35% under the one measurement for a fourth, and of gapless layers only graphene has been compared, whose work function it put 0.3 eV too low."}, "notes": ["The layer's values leave out spin–orbit coupling.", "The layer was relaxed with about 14 Å of vacuum between its images, keeping its symmetry, and wasn't tested for distortions or unstable vibrations. Its cell is converged to about 0.3% by its stress, with any steps made between relaxations in fixed cells.", "The space group and the ground state are the bulk crystal's, as are the sizes of the errors in the later notes, though their warnings about the method hold for the layer too."], "caution": "Some of these results are doubtful; see the notes after them.", "values": {"exfoliation_energy_meV_per_Å2": 56.2, "exfoliation_energy_meV_per_atom": 147, "layer_band_gap_eV": 0.0, "layer_states_at_fermi_level_per_eV_per_atom": 0.46, "layer_work_function_eV": 4.34, "layer_magnetic_order": "none", "layer_thickness_between_outermost_nuclei_Å": 6.39, "layer_strain_when_freed_percent": -1.4, "layer_spacing_in_the_crystal_Å": 8.78, "shortest_contact_between_layers_Å": 3.46}, "structure": {"free_layer": {"layer_group_in_its_standard_setting": "p-3m1", "cell": {"a": 4.195, "b": 4.195, "gamma": 120.0}, "columns": ["element", "x", "y", "height_Å"], "atoms": [["Au", 0.6667, 0.3333, -1.727], ["Au", 0.3333, 0.6667, 1.727], ["Zn", 0.3333, 0.6667, -0.849], ["Zn", 0.6667, 0.3333, 0.849], ["Bi", 0.0, 0.0, -3.193], ["Bi", 0.0, 0.0, 3.193]], "relaxed_in": "r²SCAN+rVV10"}, "bulk_crystal": {"cell": {"a": 4.255, "c": 26.334}, "sites": [["Au", "6c", 0, 0, 0.1016], ["Zn", "6c", 0, 0, 0.1988], ["Bi", "6c", 0, 0, 0.3795]], "relaxed_in": "r²SCAN+rVV10", "starting_structure": "a calculated one from the Alexandria database"}}, "ground_state": {"method": "r²SCAN+rVV10", "program": "dft", "energy_above_hull_meV_per_atom": 110, "magnetic_order": "none"}, "notes_on_the_results": {"notes": ["The shortest contact between the crystal's layers is Bi–Bi, which may be partly a chemical bond, unlike those in the van der Waals crystals of our tests."]}, "run_times": {"this_property": ["r²SCAN+rVV10 single point, 4 runs (6 atoms, 1,352 k-points): 16 to 25 s each on 16 vCPUs (AMD EPYC), summing to 78 s.", "r²SCAN+rVV10 single point, 4 runs (6 atoms, 169 k-points, cell with vacuum): from 10 s to 19 s (spin-polarised) on 4 vCPUs (AMD EPYC), summing to 58 s.", "r²SCAN+rVV10 relaxation in a fixed cell, 5 runs (6 atoms, 169 k-points, cell with vacuum): from 8 s (5 steps) to 14 s (6 steps) on 16 vCPUs (AMD EPYC), summing to 50 s.", "r²SCAN+rVV10 single point with band energies (6 atoms, 169 k-points, bands at 102 k-points, cell with vacuum): 12 s on 16 vCPUs (AMD EPYC).", "Together these used 41 vCPU-minutes."]}}